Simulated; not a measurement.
{"material": "amorphous SiO₂/largely crystalline HfO₂ with an oxide layer of 75% Yb and 25% In", "family": "dipole layers between amorphous silica and largely crystalline hafnia", "design": {"dopant": "Yb", "codopant": "In", "share": 25}, "added_cations_1e14_per_cm2": {"In": 1.81, "Yb": 5.44}, "method": "Learned potentials made this structure. NEP89 quenched the two films, and PET-MAD relaxed them, and then, with every mass set to 25 u, melted the middle of the stack at 5000 K, held it at 3200 K for 4.5 ps, cooled it to 1400 K in 9 ps and then to 100 K, and relaxed it. r²SCAN in VASP at 420 eV (PAW, Γ point, dipole correction) then relaxed it for up to 12 steps, towards 0.12 eV/Å. Atoms tagged 0 stayed where the potentials put them, and those tagged 2 moved as one body. A threshold shift is the vacuum step of a blank, which is the same stack with a layer of HfO₂, less this stack's. The learned potential is poor for open 4f shells, so it melted Lu in place of Yb, and only the DFT relaxation tells the two apart. There Yb is trivalent, with its 4f electrons held in the core, so their levels are left out of the gap. Our DFT code has no PAW file of Eu, Gd or Yb with 4f in the core, so VASP calculated these cells. The undoped ones are our DFT code's.", "check_against_measurements": "This method missed its check: for six elements, differences between mean shifts were 0.32 V off, where 0.25 was allowed and predicting no change gives 0.44. That supports a large change's direction, and not its size. The other quantities are unchecked. No measured shift was compared for In. No measured shift was compared for Yb.", "limits": "There is no silicon channel, gate metal or fixed charge, and the layer was put at the interface by hand. The potentials have no explicit long-range electrostatics. PET-MAD's energies favour large dipoles more than r²SCAN's do, so it probably exaggerates differences between layers. The slab's free faces can set its gap. The melt's height is fixed by an assumed volume for each oxide, which the added thickness mostly repeats.", "note": "This is one small glass. Its step scatters from glass to glass by 0.6 to 1.2 V, depending on the layer, so only the mean of many is a prediction. A state's shares are of its weight inside VASP's PAW spheres, and another division would give other shares.", "zero_of_the_shifts": "The blank only adds HfO₂ to HfO₂, which should shift nothing, yet its vacuum step lies 0.26 ± 0.05 V from that of the stack with no layer, for an unknown cause. So the zero of these shifts is unsure by about that much, and those from the blank were mostly more negative than the measured ones. This layer's mean shift is negative from the blank and positive from the stack with no layer, so the calculation doesn't show which way it moves a threshold.", "threshold_shift_of_all_cells_V": {"mean": -0.165, "standard_error": 0.072, "cells": 125, "mean_from_the_stack_with_no_layer": 0.103}, "r2SCAN": {"vacuum_step_hafnia_less_silica_eV": -2.025, "slab_gap_eV": 3.467, "highest_filled_state_shares": {"O": 0.96, "Si": 0.0, "Hf": 0.0, "Yb": 0.03, "In": 0.0}, "lowest_empty_state_shares": {"O": 0.39, "Si": 0.01, "Hf": 0.13, "Yb": 0.1, "In": 0.38}, "threshold_shift_V": 0.603, "largest_force_left_eV_per_angstrom": 0.358, "dopants": {"In": {"effective_coordination_number": 5.2, "oxygen_bond_angstrom": 2.171, "share_of_its_oxygens_on_Si": 0.11, "share_of_its_oxygens_on_Hf": 1.0}, "Yb": {"effective_coordination_number": 4.65, "oxygen_bond_angstrom": 2.133, "share_of_its_oxygens_on_Si": 0.43, "share_of_its_oxygens_on_Hf": 0.65}}, "Si_O_Si_bridges": 40, "oxygens_on_one_Si": 16, "O_O_bonds": 0}, "structure_from_the_learned_potentials": {"cell_angstrom": [10.5, 10.5, 29.0], "elements": "O O Si O O O O O O Si Si O Si Si Si O O O Si O O O Si O O O Si Si O O Si O O O Si O Si O O Si O O O O O Si O Si O Si Si O O Si Si Si O O O O O Si O O O O Si Si O O O O Hf Hf O Hf O O Hf O Hf O O Hf Hf O Hf O Hf O O O O O O Hf O O O O O Hf O Hf O O Hf Hf O O Hf O O O O O O O O O Hf O O O O Hf O O Hf Hf Hf O O Hf O Hf Hf O O O O O Hf O O O O O O Yb Yb Yb O O In In O O Yb Yb O O Yb O", "tags": "10000100011111010100010000011110100100011101110110011100100100010010101011121212111122212122221111112211112121212221212212112212111122222222112211111111111111111111", "positions_angstrom": [[6.238, 2.518, 12.1], [2.27, 1.735, 8.38], [4.449, 5.534, 6.183], [8.019, 7.15, 5.19], [8.524, 3.012, 6.415], [10.272, 5.229, 10.436], [5.318, 6.712, 5.442], [0.569, 9.319, 8.63], [6.514, 10.289, 7.68], [3.012, 0.823, 9.55], [2.802, 7.223, 12.118], [5.688, 8.62, 9.608], [9.444, 2.432, 17.837], [1.682, 6.77, 15.022], [6.81, 8.898, 8.498], [8.03, 4.383, 13.454], [5.598, 1.404, 5.817], [8.321, 9.048, 9.129], [6.651, 0.181, 6.082], [6.735, 7.722, 7.388], [9.37, 0.597, 7.834], [3.802, 2.837, 12.264], [8.494, 4.187, 7.527], [1.124, 5.967, 8.306], [9.398, 8.479, 6.881], [2.342, 7.92, 7.159], [1.857, 1.486, 6.792], [9.58, 3.762, 10.195], [4.445, 1.525, 10.061], [8.585, 6.706, 14.87], [7.734, 3.203, 12.363], [7.057, 4.287, 8.228], [5.229, 4.072, 10.174], [2.818, 5.676, 6.089], [5.484, 4.293, 8.572], [8.371, 1.867, 13.138], [4.62, 2.615, 6.315], [8.17, 0.663, 5.646], [8.886, 5.684, 7.111], [5.271, 8.793, 11.155], [1.044, 5.282, 14.992], [6.122, 7.624, 11.953], [1.88, 10.378, 6.561], [3.681, 8.481, 11.515], [10.24, 2.56, 10.992], [1.3, 5.52, 9.894], [4.791, 5.529, 7.778], [7.591, 5.446, 14.625], [5.745, 10.192, 11.739], [1.972, 9.331, 7.794], [1.638, 6.504, 6.839], [8.095, 3.792, 10.91], [2.515, 1.399, 15.996], [5.295, 7.122, 13.236], [9.27, 1.555, 6.511], [6.573, 7.714, 5.768], [1.896, 6.7, 10.899], [0.367, 1.914, 6.234], [4.869, 4.063, 5.583], [10.337, 10.156, 15.121], [4.868, 2.918, 7.917], [9.285, 6.987, 6.229], [3.149, 9.836, 8.786], [5.199, 0.633, 14.732], [9.59, 3.572, 8.555], [6.321, 9.27, 5.296], [4.896, 2.734, 11.066], [9.541, 9.507, 8.137], [2.125, 0.835, 10.874], [3.066, 2.214, 5.995], [2.158, 4.205, 10.154], [0.346, 6.641, 5.837], [9.064, 8.543, 15.594], [8.536, 9.893, 19.55], [1.182, 0.494, 18.063], [3.119, 0.772, 22.273], [7.005, 8.566, 19.533], [8.368, 9.863, 21.794], [6.414, 6.998, 18.49], [6.617, 7.458, 23.807], [1.416, 4.418, 19.578], [1.589, 8.294, 18.567], [4.548, 7.849, 19.025], [10.172, 7.121, 18.597], [10.118, 6.019, 22.284], [3.114, 4.645, 23.758], [8.372, 3.354, 23.38], [1.201, 5.878, 18.12], [4.87, 8.606, 23.378], [5.781, 0.093, 17.651], [1.37, 7.135, 21.992], [4.867, 1.89, 21.987], [4.869, 7.137, 21.989], [3.116, 9.896, 23.741], [3.043, 6.544, 15.99], [8.26, 4.536, 19.644], [4.81, 5.49, 18.007], [8.35, 6.109, 18.333], [1.912, 7.434, 13.516], [10.113, 5.668, 20.148], [10.117, 7.457, 23.807], [3.118, 6.018, 22.284], [10.126, 3.228, 19.115], [4.726, 4.219, 19.686], [6.537, 5.724, 20.137], [6.792, 0.622, 20.076], [6.618, 6.022, 22.281], [6.628, 1.838, 18.429], [10.122, 2.205, 23.8], [4.825, 2.668, 18.167], [8.368, 8.609, 23.379], [3.49, 9.088, 16.729], [8.373, 4.614, 21.801], [1.372, 1.889, 21.982], [1.364, 9.861, 21.794], [1.331, 2.478, 13.895], [6.621, 9.901, 23.75], [6.082, 7.6, 16.626], [4.874, 9.862, 21.795], [10.123, 4.647, 23.758], [1.215, 9.891, 19.734], [3.118, 2.202, 23.807], [8.032, 3.303, 17.885], [10.179, 2.58, 16.369], [4.864, 4.611, 21.801], [4.868, 3.354, 23.382], [6.582, 3.266, 19.92], [6.619, 4.648, 23.752], [1.658, 3.565, 15.778], [3.038, 6.983, 18.058], [5.323, 9.375, 15.942], [10.119, 0.553, 20.224], [8.367, 7.138, 21.99], [10.12, 0.77, 22.274], [6.618, 2.208, 23.803], [1.369, 8.605, 23.378], [6.618, 0.772, 22.275], [3.121, 7.455, 23.81], [10.118, 9.899, 23.749], [8.37, 1.889, 21.987], [0.711, 7.833, 15.828], [3.053, 5.758, 19.97], [1.371, 3.354, 23.38], [1.369, 4.61, 21.799], [3.008, 3.167, 19.989], [3.983, 6.261, 12.742], [8.674, 0.975, 18.075], [3.617, 3.754, 15.263], [10.018, 8.525, 19.998], [6.729, 0.371, 13.351], [10.016, 1.588, 14.458], [4.967, 5.296, 15.863], [4.939, 8.339, 14.221], [9.088, 8.643, 17.573], [1.624, 9.909, 16.309], [2.922, 1.744, 18.228], [1.948, 3.552, 17.724], [6.995, 4.689, 15.901], [5.065, 9.756, 19.61], [3.653, 1.936, 14.218], [7.525, 9.621, 14.948], [3.12, 0.276, 19.962], [1.694, 2.726, 11.551], [6.116, 5.997, 14.051]]}, "structure_after_r2SCAN": {"cell_angstrom": [10.5, 10.5, 29.0], "elements": "O O Si O O O O O O Si Si O Si Si Si O O O Si O O O Si O O O Si Si O O Si O O O Si O Si O O Si O O O O O Si O Si O Si Si O O Si Si Si O O O O O Si O O O O Si Si O O O O Hf Hf O Hf O O Hf O Hf O O Hf Hf O Hf O Hf O O O O O O Hf O O O O O Hf O Hf O O Hf Hf O O Hf O O O O O O O O O Hf O O O O Hf O O Hf Hf Hf O O Hf O Hf Hf O O O O O Hf O O O O O O Yb Yb Yb O O In In O O Yb Yb O O Yb O", "tags": "10000100011111010100010000011110100100011101110110011100100100010010101011121212111122212122221111112211112121212221212212112212111122222222112211111111111111111111", "positions_angstrom": [[6.262, 2.353, 11.997], [2.27, 1.735, 8.38], [4.449, 5.534, 6.183], [8.019, 7.15, 5.19], [8.524, 3.012, 6.415], [10.231, 5.211, 10.426], [5.318, 6.712, 5.442], [0.569, 9.319, 8.63], [6.514, 10.289, 7.68], [3.042, 0.812, 9.521], [2.76, 7.133, 12.045], [5.606, 8.62, 9.504], [9.556, 2.11, 17.463], [1.703, 6.466, 14.867], [6.81, 8.898, 8.498], [8.133, 4.088, 13.35], [5.598, 1.404, 5.817], [8.316, 9.053, 9.146], [6.651, 0.181, 6.082], [6.735, 7.722, 7.388], [9.37, 0.597, 7.834], [3.824, 2.826, 12.143], [8.494, 4.187, 7.527], [1.124, 5.967, 8.306], [9.398, 8.479, 6.881], [2.342, 7.92, 7.159], [1.857, 1.486, 6.792], [9.562, 3.742, 10.176], [4.485, 1.497, 9.973], [8.657, 6.484, 14.554], [7.79, 2.98, 12.214], [7.057, 4.287, 8.228], [5.256, 4.065, 10.169], [2.818, 5.676, 6.089], [5.484, 4.293, 8.572], [8.43, 1.601, 12.889], [4.62, 2.615, 6.315], [8.17, 0.663, 5.646], [8.886, 5.684, 7.111], [5.154, 8.721, 11.034], [1.122, 4.97, 14.671], [6.075, 7.523, 11.716], [1.88, 10.378, 6.561], [3.595, 8.396, 11.434], [10.239, 2.577, 11.029], [1.249, 5.52, 9.864], [4.791, 5.529, 7.778], [7.638, 5.243, 14.39], [5.539, 10.129, 11.647], [1.972, 9.331, 7.794], [1.638, 6.504, 6.839], [8.046, 3.685, 10.789], [2.616, 1.034, 15.625], [5.324, 6.91, 12.997], [9.27, 1.555, 6.511], [6.573, 7.714, 5.768], [1.776, 6.705, 10.868], [0.367, 1.914, 6.234], [4.869, 4.063, 5.583], [10.487, 9.762, 14.737], [4.868, 2.918, 7.917], [9.285, 6.987, 6.229], [3.149, 9.836, 8.786], [5.36, 0.417, 14.525], [9.59, 3.572, 8.555], [6.321, 9.27, 5.296], [4.938, 2.689, 10.987], [9.541, 9.507, 8.137], [2.194, 0.808, 10.88], [3.066, 2.214, 5.995], [2.163, 4.243, 10.088], [0.346, 6.641, 5.837], [9.117, 8.286, 15.295], [8.646, 9.561, 19.144], [1.272, 0.161, 17.679], [3.247, 0.454, 21.851], [7.12, 8.264, 19.151], [8.496, 9.546, 21.372], [6.57, 6.707, 18.088], [6.745, 7.141, 23.386], [1.528, 4.082, 19.188], [1.755, 7.948, 18.299], [4.715, 7.527, 18.663], [10.337, 6.835, 18.166], [10.246, 5.702, 21.862], [3.242, 4.328, 23.336], [8.5, 3.037, 22.959], [1.35, 5.535, 17.761], [4.998, 8.289, 22.956], [5.866, -0.152, 17.327], [1.498, 6.818, 21.57], [4.995, 1.572, 21.566], [4.997, 6.82, 21.568], [3.244, 9.578, 23.319], [3.114, 6.234, 15.727], [8.404, 4.259, 19.23], [4.926, 5.212, 17.615], [8.508, 5.831, 17.942], [1.926, 7.322, 13.469], [10.246, 5.368, 19.737], [10.245, 7.14, 23.385], [3.247, 5.701, 21.862], [10.237, 2.92, 18.736], [4.863, 3.926, 19.288], [6.679, 5.418, 19.726], [6.906, 0.32, 19.692], [6.746, 5.704, 21.86], [6.753, 1.564, 18.074], [10.25, 1.887, 23.379], [4.956, 2.402, 17.782], [8.497, 8.292, 22.957], [3.605, 8.806, 16.445], [8.502, 4.296, 21.38], [1.501, 1.572, 21.56], [1.492, 9.543, 21.372], [1.391, 2.192, 13.636], [6.749, 9.584, 23.328], [6.347, 7.474, 16.292], [5.002, 9.544, 21.373], [10.251, 4.33, 23.337], [1.315, 9.584, 19.344], [3.246, 1.884, 23.386], [8.164, 3.013, 17.488], [10.281, 2.228, 15.987], [4.992, 4.294, 21.38], [4.996, 3.037, 22.961], [6.72, 2.984, 19.526], [6.747, 4.33, 23.33], [1.721, 3.238, 15.431], [3.184, 6.641, 17.795], [5.428, 9.145, 15.664], [10.224, 0.237, 19.819], [8.495, 6.82, 21.568], [10.248, 0.452, 21.853], [6.746, 1.89, 23.382], [1.497, 8.287, 22.957], [6.746, 0.455, 21.854], [3.249, 7.138, 23.388], [10.246, 9.582, 23.328], [8.498, 1.571, 21.566], [0.692, 7.419, 15.772], [3.193, 5.447, 19.6], [1.499, 3.036, 22.958], [1.497, 4.292, 21.377], [3.154, 2.887, 19.598], [3.954, 6.114, 12.553], [8.759, 0.673, 17.692], [3.666, 3.375, 14.95], [10.141, 8.216, 19.585], [6.825, 0.141, 13.092], [10.11, 1.212, 14.098], [4.948, 4.938, 15.495], [4.995, 8.113, 14.0], [9.164, 8.41, 17.254], [1.737, 9.565, 15.953], [3.071, 1.41, 17.836], [2.016, 3.174, 17.368], [7.008, 4.564, 15.69], [5.191, 9.438, 19.22], [3.728, 1.54, 13.87], [7.67, 9.42, 14.619], [3.235, -0.021, 19.571], [1.732, 2.746, 11.456], [6.178, 5.74, 13.713]]}, "run_times": ["melt and quench of 2 cells with the learned potential PET-MAD, 64 runs (164 atoms): 4,088 to 6,541 s each on 4 vCPUs (AMD EPYC).", "r²SCAN relaxation in VASP, 127 runs (164 atoms): 902 to 9,894 s each on 16 vCPUs (AMD EPYC, Intel Xeon).", "HSE06 single point in VASP, 4 runs (164 atoms): 1,234 to 2,274 s each on 16 vCPUs (AMD EPYC).", "r²SCAN relaxation in VASP, with no result as it passed its time limit: 24,004 s on 16 vCPUs (AMD EPYC)."]}